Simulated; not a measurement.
{"formula": "Yb4OCl6", "space_group": "P6_3mc", "property": "band gap under pressure", "method": {"name": "r²SCAN, from cells of slightly less and more volume with the shape and atoms relaxed, at 0 K", "program": "dft", "known_error": "In our tests of r²SCAN on nine mostly stiff crystals without moments, the gap's dE/d ln V was on average 1.0 eV from the measured one and its dE/dP 7 meV per GPa, though a soft crystal's error per GPa can be many times that."}, "notes": ["The remaining notes are on the crystal's structure and ground state.", "r²SCAN binds trivalent Yb too weakly, by about 0.6 eV for each Yb atom beyond its usual error, and divalent YbCl₂ by 0.4, in our tests against measurement.", "r²SCAN puts ytterbium's filled 4f states too high, so the real gap may be much wider than r²SCAN's.", "With spin–orbit coupling a gap in r²SCAN is usually too narrow, so it needn't be nearer the real one than the gap without."], "caution": "Some of these results are doubtful; see the notes after them.", "values": {"gap_slope_with_pressure_meV_per_GPa": 91.3, "gap_slope_with_log_volume_eV": -4.27, "least_direct_gap_slope_with_log_volume_eV": -4.34, "hydrostatic_bulk_modulus_GPa": 46.8}, "structure": {"cell": {"a": 9.051, "c": 6.819}, "sites": [["Yb", "2b", "1/3", "2/3", 0], ["Yb", "6c", 0.1976, 0.8024, 0.4334], ["O", "2b", "1/3", "2/3", 0.3256], ["Cl", "6c", 0.1384, 0.8616, 0.0464], ["Cl", "6c", 0.4643, 0.5357, 0.7213]], "relaxed_in": "r²SCAN", "starting_structure": "a calculated one from the Materials Project"}, "ground_state": {"method": "r²SCAN", "program": "dft", "energy_above_hull_meV_per_atom": 0, "band_gap_eV": 0.95, "band_gap_with_spin_orbit_eV": 0.46, "magnetic_order": "none"}, "notes_on_the_results": {"notes": ["With 2% less and more volume (steps of 0.02 in ln V), and the shape and atoms relaxed, the pressure changes by +0.99 and −0.89 GPa, which is a bulk modulus of 46.8 GPa. Each 1% of volume changes a by 0.33% and c by 0.34%.", "The r²SCAN gap changes by +88 meV when squeezed and by −83 meV when stretched, so dE/d ln V is −4.27 eV and dE/dP is 91.3 meV per GPa.", "The least direct gap changes by +90 meV when squeezed and by −84 meV when stretched, so its dE/d ln V is −4.34 eV and its dE/dP is 92.8 meV per GPa.", "Spin–orbit coupling more than halves the gap in r²SCAN, so these values, which leave it out, may be far off.", "The remaining notes are on the crystal's structure and ground state.", "The ground state's band edges weren't searched for again with spin–orbit coupling, so its gap with that may be too wide."]}, "run_times": {"this_property": ["r²SCAN relaxation in a fixed cell, 5 runs (22 atoms, 96 k-points): from 20 s (1 step) to 33 s (4 steps) on 16 vCPUs (AMD EPYC), summing to 2.2 min.", "r²SCAN single point with band energies, 3 runs (22 atoms, bands at 29 k-points): from 22 s to 27 s (both of those: 80 k-points) on 16 vCPUs (AMD EPYC), summing to 72 s.", "Together these used 54 vCPU-minutes."]}}